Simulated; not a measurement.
{"formula": "YSc2AgO", "space_group": "P4/mmm", "property": "plasma frequency and Fermi velocity", "method": {"name": "r²SCAN", "program": "The DFT code and BoltzTraP2 26.3.1", "known_error": "In our tests on 28 metals, its plasma frequencies missed the measured ones by 13% in the median and were mostly too high, most of all in the magnets Fe and FeSn, at 1.7 and 2.6 times the measured."}, "notes": ["BoltzTraP2 interpolated the bands from 210 irreducible k-points. The sums over the Fermi surface are at 300 K, without spin–orbit coupling. The plasma frequency is Drude's, unscreened. All electrons are taken to have one mean free path λ, which isn't calculated. Correlations that make electrons heavier are left out."], "values": {"plasma_frequency_eV": 2.47, "rms_fermi_velocity_1e5_m_per_s": 2.19, "resistivity_times_mean_free_path_1e-16_ohm_m2": 19.7, "lowest_plasma_frequency_eV": 2.2, "highest_plasma_frequency_eV": 2.94, "resistivity_times_mean_free_path_along_best_axis_1e-16_ohm_m2": 14.9, "resistivity_times_mean_free_path_along_worst_axis_1e-16_ohm_m2": 23.4}, "structure": {"cell": {"a": 4.413, "c": 4.719}, "sites": [["Y", "1a", 0, 0, 0], ["Sc", "2e", 0, 0.5, 0.5], ["Ag", "1c", 0.5, 0.5, 0], ["O", "1b", 0, 0, 0.5]], "relaxed_in": "r²SCAN", "starting_structure": "a calculated one from the Alexandria database"}, "ground_state": {"method": "r²SCAN", "program": "dft", "energy_above_hull_meV_per_atom": 74, "magnetic_order": "none"}, "notes_on_the_results": {"notes": ["The plasma frequency is 2.20 eV in the ab plane and 2.94 along c, with a root mean square of 2.47. On their own k-mesh, these sums have 0.89 states per eV and atom at the Fermi level.", "The resistivity times λ is 23.4 × 10⁻¹⁶ Ω m² in the ab plane and 14.9 along c, with a harmonic mean of 19.7."]}, "run_times": {"this_property": ["r²SCAN single point with band energies, 3 runs (5 atoms, 490 k-points): from 9 s (bands at 90 k-points) to 15 s (bands at 320 k-points) on 4 vCPUs (AMD EPYC), summing to 36 s.", "BoltzTraP2, band interpolation and Boltzmann transport, 2 runs (5 atoms, 5 bands): 3 s (90 irreducible k-points) and 3 s (210 irreducible k-points) on 4 vCPUs (AMD EPYC).", "Together these used 2.8 vCPU-minutes."]}}